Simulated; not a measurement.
{"series": "The ions of SiCl₄₋ₙ(OEt)ₙ, in the gas", "what_changes": "the number of Cl ligands that OEt replaces, n", "about": "These values are gathered from the members' own records, and the series may have further members that aren't given here. A pair of members is compared in the methods that have both. The methods disagree on it if two put it in opposite orders, each by more than any stated margin, and it's otherwise too close to tell if one is within that margin. Signs are counted likewise. A percentage is null where the mean size is within the margin. Agreement between methods doesn't show that they're right.", "quantities": [{"quantity": "the vertical ionisation energy, in eV", "methods_and_checks": ["Single points in PySCF, in a triple-zeta basis with diffuse functions (quadruple zeta for CCSD(T)), on ωB97X-D3(BJ) structures, with a shared spin–orbit shift and, unless the value is vertical, zero-point energy. A member may never have been made. The check that follows covers only the members that are marked as within it. On 58 measured vertical ionisation energies of main-group molecules (all closed-shell, and mostly halides, hydrides and organics), ωB97M-V is off by a mean of 0.14 eV (1.3%), which passes the limit of 3% that was set beforehand, as do its trends."], "members": [{"member": "SiCl4", "note": "It's within the check.", "ωB97M-V": 11.92, "PBE0-D3(BJ)": 11.45, "r²SCAN-D4": 11.13, "B2GP-PLYP-D3(BJ)": 11.79, "CCSD(T)": 12.08}, {"member": "Si(OEt)4", "ωB97M-V": 10.04, "PBE0-D3(BJ)": 9.45, "r²SCAN-D4": 8.97, "B2GP-PLYP-D3(BJ)": 9.95}], "agreement": {"margin": 0.05, "all methods": {"on_each_member's_sign": {"agree": 2, "disagree": 0}, "on_each_pair's_order": {"agree": 1, "disagree": 0}}, "PBE0-D3(BJ) against ωB97M-V": {"on_each_member's_sign": {"agree": 2, "disagree": 0}, "on_each_pair's_order": {"agree": 1, "disagree": 0}, "mean_difference": -0.53, "mean_absolute_difference_as_percent_of_the_mean_size": 4.8, "mean_absolute_difference_in_changes_between_members_as_percent_of_their_mean_size": 6.4}, "r²SCAN-D4 against ωB97M-V": {"on_each_member's_sign": {"agree": 2, "disagree": 0}, "on_each_pair's_order": {"agree": 1, "disagree": 0}, "mean_difference": -0.93, "mean_absolute_difference_as_percent_of_the_mean_size": 8.5, "mean_absolute_difference_in_changes_between_members_as_percent_of_their_mean_size": 14.9}, "B2GP-PLYP-D3(BJ) against ωB97M-V": {"on_each_member's_sign": {"agree": 2, "disagree": 0}, "on_each_pair's_order": {"agree": 1, "disagree": 0}, "mean_difference": -0.11, "mean_absolute_difference_as_percent_of_the_mean_size": 1.0, "mean_absolute_difference_in_changes_between_members_as_percent_of_their_mean_size": 2.1}}}, {"quantity": "the adiabatic ionisation energy, in eV", "methods_and_checks": ["Single points in PySCF, in a triple-zeta basis with diffuse functions (quadruple zeta for CCSD(T)), on ωB97X-D3(BJ) structures, with a shared spin–orbit shift and, unless the value is vertical, zero-point energy. A member may never have been made. Each ion has the lowest form that any start reached. Other isomers weren't searched for, and may lie lower. The check that follows covers only the members that are marked as within it. On 34 measured adiabatic ionisation energies of main-group molecules (mostly small hydrides, halides and alkyls, and none of Ga, In, Sn or Zn), ωB97M-V is off by a mean of 0.16 eV (1.6%), which passes the limit of 3% that was set beforehand, as do its trends."], "members": [{"member": "SiCl4", "note": "It's within the check.", "ωB97M-V": 11.38, "PBE0-D3(BJ)": 11.19, "r²SCAN-D4": 11.12, "B2GP-PLYP-D3(BJ)": 11.37, "CCSD(T)": 11.51}, {"member": "Si(OEt)4", "ωB97M-V": 9.3, "PBE0-D3(BJ)": 9.07, "r²SCAN-D4": 8.8, "B2GP-PLYP-D3(BJ)": 9.36}], "agreement": {"margin": 0.05, "all methods": {"on_each_member's_sign": {"agree": 2, "disagree": 0}, "on_each_pair's_order": {"agree": 1, "disagree": 0}}, "PBE0-D3(BJ) against ωB97M-V": {"on_each_member's_sign": {"agree": 2, "disagree": 0}, "on_each_pair's_order": {"agree": 1, "disagree": 0}, "mean_difference": -0.21, "mean_absolute_difference_as_percent_of_the_mean_size": 2.0, "mean_absolute_difference_in_changes_between_members_as_percent_of_their_mean_size": 1.9}, "r²SCAN-D4 against ωB97M-V": {"on_each_member's_sign": {"agree": 2, "disagree": 0}, "on_each_pair's_order": {"agree": 1, "disagree": 0}, "mean_difference": -0.38, "mean_absolute_difference_as_percent_of_the_mean_size": 3.7, "mean_absolute_difference_in_changes_between_members_as_percent_of_their_mean_size": 11.5}, "B2GP-PLYP-D3(BJ) against ωB97M-V": {"on_each_member's_sign": {"agree": 2, "disagree": 0}, "on_each_pair's_order": {"agree": 1, "disagree": 0}, "mean_difference": 0.025, "mean_absolute_difference_as_percent_of_the_mean_size": 0.3, "mean_absolute_difference_in_changes_between_members_as_percent_of_their_mean_size": 3.4}}}, {"quantity": "the peak of the total cross section for ionisation by electrons, in Å²", "methods_and_checks": ["The binary-encounter-Bethe (BEB) model, on PySCF's Hartree–Fock orbitals with its threshold moved to DFT's ionisation energy, or on G₀W₀'s levels from ωB97X-D3(BJ). Both have core potentials beyond Ne. On 13 measured peak cross sections of main-group molecules (etchants, CO2 and halides of Si, Ga, Ge and Sn), BEB on Hartree–Fock's levels is off by a mean of 1.54 Å² (20.6%), and it misses the limits that were set beforehand (20% in values, 50% in their differences, and 85% of those with the right sign). On those 13, BEB on G₀W₀'s levels is off by 22.7%, and misses the limits too. On 7 more (alcohols, oxides of nitrogen and C2H2), which are too few to judge, the two are off by 12.5% and 20.6%, or 16.1% and 19.5% with a rough value for SiMe4."], "members": [{"member": "SiCl4", "BEB on Hartree–Fock's levels": 14.3, "BEB on G₀W₀'s levels": 15.6}, {"member": "Si(OEt)4", "BEB on Hartree–Fock's levels": 29.2, "BEB on G₀W₀'s levels": 33.1}], "agreement": {"BEB on G₀W₀'s levels against BEB on Hartree–Fock's levels": {"on_each_member's_sign": {"agree": 2, "disagree": 0}, "on_each_pair's_order": {"agree": 1, "disagree": 0}, "mean_difference": 2.6, "mean_absolute_difference_as_percent_of_the_mean_size": 12.0, "mean_absolute_difference_in_changes_between_members_as_percent_of_their_mean_size": 17.4}}}, {"quantity": "the mean static electronic polarisability, in Å³", "methods_and_checks": ["ωB97M-V without its VV10 term, in PySCF, with all electrons in x2c-TZVPPall and diffuse functions. The polarisability is the electronic part alone, from the dipole in small static fields. The check that follows covers only the members that are marked as within it. On 16 measured polarisabilities (of hydrides, halides, three metallocenes and OsO4), ωB97M-V is off by a mean of 0.31 Å³ (3.6%), which passes the limit of 6% that was set beforehand, as do its trends."], "members": [{"member": "SiCl4", "note": "It's within the check.", "ωB97M-V": 11.5}, {"member": "Si(OEt)4", "ωB97M-V": 20.2}]}]}